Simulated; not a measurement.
{"material": "amorphous Zr₀.₇Ti₀.₃O₂ on Ge", "family": "amorphous insulators on silicon, germanium and other cubic channels", "design": {"channel": "Ge", "host": "Zr", "guest": "Ti", "share": 0.3, "nitrogen": 0}, "what": "one periodic stack of amorphous Zr₀.₇Ti₀.₃O₂ and Ge(001), with two interfaces", "formula": "Ti12Zr28Ge88O96", "method": "A stack is periodic, with two abrupt interfaces on Ge(001), and has no native oxide, interlayer, hydrogen or fixed charge. The insulator has just enough extra anions to take the electrons of the faces' cut bonds. The insulator was melted and quenched between the faces by the learned potential PET-MAD, with every mass set to 25 u, under restraints that keep the channel whole, its back bonds free of anions, the anions apart and the film unpolarised. Then r²SCAN relaxed it for up to about eight steps at one k-point, with the channel's inner planes held, and lined up the two sides by the potentials at their atoms. The insulator's edges are medians over 6 cells of the glass alone, which PET-MAD quenched and r²SCAN relaxed. They are from PBE0 with 1/ε∞ of exact exchange, in one snapshot of PET-MAD's zero-point and 300 K vibrations. The channel's edges are HSE06's at r²SCAN's lattice, with the valence edge raised as spin–orbit coupling raises r²SCAN's. The code is our DFT code, but for the channel's lattice and spin–orbit shift and the glass's ε∞, which are VASP's.", "check_against_measurements": {"summary": "This method failed its check, against internal photoemission from one group on 12 channels and photoemission from seven groups on silicon. Between channels, a change in the insulator's conduction edge over the channel's valence edge was 0.68 eV off (root mean square), where 0.5 was allowed and predicting no change gives 0.70. A change of insulator was 0.69 eV off for electrons, against 0.64, and 0.87 for holes, against 0.92. Without silica, both were about twice as far off as predicting no change. Against internal photoemission, the conduction edges of insulators other than silica lay 0.5 eV too low on silicon, on average, and 0.5 eV too high on germanium. Barriers for holes were 0.7 eV too high on average, and Al₂O₃'s and HfO₂'s on silicon 0.9 to 2.3 eV too high. Nine of the alloy channels weren't compared, SiGe among them. The channel's gap, which the barrier for electrons subtracts, is unchecked, as are the density, the permittivity and the bonds.", "properties": {}}, "caveats": ["The potential feels no long-range field, and it sets where the ions near the interface end up, and so the interface's dipole. Melting eight pairs again in r²SCAN moved their mean barriers by up to 0.7 eV, and the standard errors leave that out.", "A stack has a gap if r²SCAN gives it over 0.3 eV at its one k-point. The others are averaged in, and the mean is unsound if they are the majority.", "By our own rule, a cell is partly crystallised if its cations' strongest Bragg peak is over half a perfect crystal's. Glassy ones have 0.15 to 0.4 of it, and some lie between.", "The hybrid's gaps of these glasses can miss those of real films by about 2 eV either way. Silica's is 9.9 eV against a measured 8.9 (Afanas'ev and Stesmans, 2000)."], "this_stack": {"electron_barrier_ev": 1.537, "hole_barrier_ev": 2.821, "r2scan_gap_at_one_k_point_ev": 0.893}, "mean_of_all_stacks": {"electron_barrier_ev": 1.775, "hole_barrier_ev": 2.583, "percent_with_a_gap": 100.0}, "partly_crystallised": false, "strongest_bragg_peak_of_the_cations": 0.213, "mean_atom_of_the_channel_faces": {"bonds_to_insulator_anions": 2.0, "bonds_to_insulator_cations": 0.0, "bonds_along_the_face": 0.0, "share_with_under_four_bonds": 0.0}, "largest_force_left_ev_angstrom": 0.064, "quench_ps": 13.8, "structure_from_learned_potential": {"lattice_angstrom": [[11.361, 0.0, 0.0], [0.0, 11.361, 0.0], [0.0, 0.0, 30.786]], "sites_fractional": [["Ge", 0.0481, 0.0188, 0.4708], ["Ge", 0.259, 0.2345, 0.4635], ["Ge", 0.997, 0.5006, 0.4611], ["Ge", 0.2749, 0.7536, 0.4532], ["Ge", 0.4827, 0.9558, 0.4684], ["Ge", 0.7859, 0.2834, 0.4638], ["Ge", 0.5342, 0.5251, 0.455], ["Ge", 0.7496, 0.7253, 0.4571], ["Ge", 0.1425, 0.3798, 0.4195], ["Ge", 0.3893, 0.1135, 0.419], ["Ge", 0.131, 0.8783, 0.4162], ["Ge", 0.3921, 0.6269, 0.4086], ["Ge", 0.6383, 0.3728, 0.4147], ["Ge", 0.8895, 0.1225, 0.424], ["Ge", 0.6342, 0.8749, 0.4182], ["Ge", 0.884, 0.6225, 0.4101], ["Ge", 0.0065, 0.2526, 0.3734], ["Ge", 0.2548, 0.0028, 0.37], ["Ge", 0.0052, 0.7565, 0.3691], ["Ge", 0.2551, 0.5027, 0.3692], ["Ge", 0.504, 0.2488, 0.3716], ["Ge", 0.7571, 0.0067, 0.3734], ["Ge", 0.5113, 0.7595, 0.3673], ["Ge", 0.7532, 0.4996, 0.3671], ["Ge", 0.125, 0.125, 0.3229], ["Ge", 0.375, 0.375, 0.3229], ["Ge", 0.125, 0.625, 0.3229], ["Ge", 0.375, 0.875, 0.3229], ["Ge", 0.625, 0.125, 0.3229], ["Ge", 0.875, 0.375, 0.3229], ["Ge", 0.625, 0.625, 0.3229], ["Ge", 0.875, 0.875, 0.3229], ["Ge", 0.0, 0.0, 0.2768], ["Ge", 0.25, 0.25, 0.2768], ["Ge", 0.0, 0.5, 0.2768], ["Ge", 0.25, 0.75, 0.2768], ["Ge", 0.5, 0.0, 0.2768], ["Ge", 0.75, 0.25, 0.2768], ["Ge", 0.5, 0.5, 0.2768], ["Ge", 0.75, 0.75, 0.2768], ["Ge", 0.125, 0.375, 0.2306], ["Ge", 0.375, 0.125, 0.2306], ["Ge", 0.125, 0.875, 0.2306], ["Ge", 0.375, 0.625, 0.2306], ["Ge", 0.625, 0.375, 0.2306], ["Ge", 0.875, 0.125, 0.2306], ["Ge", 0.625, 0.875, 0.2306], ["Ge", 0.875, 0.625, 0.2306], ["Ge", 0.0, 0.25, 0.1845], ["Ge", 0.25, 0.0, 0.1845], ["Ge", 0.0, 0.75, 0.1845], ["Ge", 0.25, 0.5, 0.1845], ["Ge", 0.5, 0.25, 0.1845], ["Ge", 0.75, 0.0, 0.1845], ["Ge", 0.5, 0.75, 0.1845], ["Ge", 0.75, 0.5, 0.1845], ["Ge", 0.125, 0.125, 0.1384], ["Ge", 0.375, 0.375, 0.1384], ["Ge", 0.125, 0.625, 0.1384], ["Ge", 0.375, 0.875, 0.1384], ["Ge", 0.625, 0.125, 0.1384], ["Ge", 0.875, 0.375, 0.1384], ["Ge", 0.625, 0.625, 0.1384], ["Ge", 0.875, 0.875, 0.1384], ["Ge", 0.9987, 0.9998, 0.0894], ["Ge", 0.2467, 0.2544, 0.0914], ["Ge", 0.9985, 0.4987, 0.0915], ["Ge", 0.2497, 0.7534, 0.0914], ["Ge", 0.4977, 0.9972, 0.0906], ["Ge", 0.7522, 0.25, 0.0913], ["Ge", 0.4982, 0.4974, 0.092], ["Ge", 0.7462, 0.7526, 0.0916], ["Ge", 0.1271, 0.3818, 0.0433], ["Ge", 0.3721, 0.1287, 0.0468], ["Ge", 0.1239, 0.872, 0.0425], ["Ge", 0.3716, 0.6227, 0.0474], ["Ge", 0.6257, 0.3746, 0.0463], ["Ge", 0.8681, 0.1226, 0.0422], ["Ge", 0.6147, 0.8649, 0.0433], ["Ge", 0.8686, 0.6232, 0.048], ["Ge", 0.0096, 0.2446, 0.9989], ["Ge", 0.2366, 0.0204, 0.9988], ["Ge", 0.0113, 0.7208, 0.0018], ["Ge", 0.2342, 0.5277, 0.9967], ["Ge", 0.5199, 0.229, 0.0022], ["Ge", 0.7186, 0.0092, 0.9993], ["Ge", 0.5038, 0.7184, 0.9958], ["Ge", 0.7245, 0.5225, 0.001], ["Zr", 0.8066, 0.0431, 0.8986], ["Zr", 0.7255, 0.2747, 0.5805], ["O", 0.6147, 0.6159, 0.9778], ["O", 0.291, 0.4739, 0.5636], ["O", 0.7366, 0.2665, 0.5166], ["O", 0.7806, 0.1837, 0.9385], ["Zr", 0.3305, 0.0747, 0.6431], ["Zr", 0.0397, 0.8436, 0.7175], ["O", 0.2055, 0.793, 0.7429], ["Ti", 0.0226, 0.5377, 0.838], ["Ti", 0.4345, 0.3072, 0.8965], ["O", 0.2199, 0.0634, 0.8678], ["Zr", 0.1732, 0.5998, 0.5498], ["Ti", 0.8866, 0.9052, 0.6377], ["O", 0.5639, 0.0693, 0.6927], ["O", 0.3321, 0.3826, 0.7884], ["O", 0.3064, 0.1132, 0.7073], ["O", 0.1578, 0.764, 0.574], ["O", 0.9919, 0.6867, 0.8556], ["Zr", 0.1321, 0.148, 0.9156], ["O", 0.8441, 0.8777, 0.863], ["O", 0.9494, 0.1205, 0.7882], ["Zr", 0.2995, 0.9572, 0.7449], ["Zr", 0.4193, 0.4815, 0.745], ["Ti", 0.6377, 0.0659, 0.6344], ["O", 0.947, 0.0087, 0.6919], ["O", 0.8514, 0.2143, 0.7006], ["O", 0.8832, 0.7919, 0.684], ["Zr", 0.998, 0.8351, 0.9017], ["O", 0.4947, 0.0158, 0.6126], ["Zr", 0.2797, 0.904, 0.8844], ["Zr", 0.8367, 0.0825, 0.7419], ["O", 0.7576, 0.6731, 0.7485], ["O", 0.7551, 0.9485, 0.949], ["O", 0.0739, 0.2171, 0.8515], ["O", 0.5452, 0.3368, 0.577], ["O", 0.1269, 0.1376, 0.9861], ["O", 0.9682, 0.7971, 0.775], ["O", 0.732, 0.939, 0.6471], ["Zr", 0.606, 0.5221, 0.8498], ["O", 0.4727, 0.9744, 0.7768], ["Zr", 0.1126, 0.9391, 0.584], ["O", 0.0032, 0.2794, 0.9416], ["O", 0.9562, 0.028, 0.6073], ["O", 0.4785, 0.7754, 0.6019], ["O", 0.4722, 0.4685, 0.5026], ["Zr", 0.1565, 0.7647, 0.8074], ["Ti", 0.5932, 0.9734, 0.7354], ["O", 0.5725, 0.4921, 0.7849], ["O", 0.4929, 0.226, 0.8504], ["O", 0.8915, 0.4544, 0.7053], ["O", 0.1568, 0.4754, 0.8587], ["Ti", 0.7279, 0.7722, 0.7032], ["O", 0.2666, 0.6663, 0.6421], ["O", 0.5276, 0.9634, 0.523], ["O", 0.4873, 0.2886, 0.951], ["Ti", 0.797, 0.3558, 0.6738], ["O", 0.756, 0.9202, 0.7379], ["O", 0.054, 0.9624, 0.5235], ["O", 0.676, 0.1082, 0.7722], ["O", 0.3466, 0.8996, 0.6811], ["O", 0.6492, 0.8283, 0.8133], ["O", 0.9312, 0.4145, 0.864], ["O", 0.1605, 0.8257, 0.9224], ["O", 0.6877, 0.6732, 0.6579], ["Zr", 0.755, 0.4918, 0.7582], ["O", 0.0819, 0.8958, 0.8434], ["O", 0.5688, 0.8289, 0.7061], ["O", 0.4289, 0.4557, 0.8727], ["O", 0.4557, 0.9007, 0.8739], ["Zr", 0.1161, 0.0569, 0.8124], ["O", 0.227, 0.6547, 0.4926], ["O", 0.6716, 0.3697, 0.8749], ["O", 0.2286, 0.4577, 0.7194], ["Ti", 0.648, 0.5746, 0.6161], ["O", 0.9907, 0.0274, 0.9099], ["O", 0.5013, 0.5228, 0.6331], ["O", 0.4245, 0.635, 0.7172], ["O", 0.3855, 0.2355, 0.6296], ["O", 0.7057, 0.1043, 0.5834], ["Zr", 0.2413, 0.2724, 0.7323], ["O", 0.5349, 0.6503, 0.8805], ["Zr", 0.8277, 0.3331, 0.9131], ["Zr", 0.372, 0.6221, 0.9019], ["Ti", 0.4094, 0.3799, 0.5443], ["Ti", 0.4468, 0.9074, 0.5717], ["O", 0.2755, 0.2712, 0.8964], ["Zr", 0.6612, 0.2144, 0.8286], ["Zr", 0.9984, 0.1608, 0.6542], ["O", 0.2972, 0.9596, 0.5821], ["O", 0.3078, 0.5073, 0.9476], ["Zr", 0.0658, 0.5037, 0.7343], ["O", 0.0638, 0.6521, 0.6951], ["O", 0.4119, 0.7406, 0.9501], ["O", 0.0962, 0.341, 0.7785], ["O", 0.7667, 0.3245, 0.7885], ["O", 0.1186, 0.5949, 0.788], ["O", 0.7588, 0.5962, 0.828], ["O", 0.1115, 0.6149, 0.9805], ["Zr", 0.223, 0.3262, 0.8341], ["O", 0.842, 0.7555, 0.5012], ["O", 0.9336, 0.7691, 0.9566], ["Zr", 0.5115, 0.3462, 0.649], ["O", 0.9075, 0.8062, 0.5914], ["O", 0.8275, 0.2013, 0.8572], ["O", 0.0355, 0.5914, 0.5981], ["O", 0.1206, 0.9936, 0.748], ["O", 0.6369, 0.6282, 0.4758], ["O", 0.6687, 0.4117, 0.7062], ["Zr", 0.8884, 0.6669, 0.5548], ["Zr", 0.8155, 0.7613, 0.8137], ["O", 0.0826, 0.8533, 0.6481], ["O", 0.8914, 0.3936, 0.4757], ["O", 0.1036, 0.2576, 0.6919], ["O", 0.7305, 0.6107, 0.5663], ["O", 0.9301, 0.4852, 0.7854], ["O", 0.4229, 0.3414, 0.7074], ["O", 0.2432, 0.1662, 0.7883], ["O", 0.139, 0.1445, 0.4791], ["O", 0.594, 0.0985, 0.988], ["O", 0.6541, 0.235, 0.6464], ["O", 0.1589, 0.0889, 0.6268], ["O", 0.2756, 0.7193, 0.8576], ["O", 0.3342, 0.2662, 0.5125], ["O", 0.6552, 0.0483, 0.8582], ["Ti", 0.5525, 0.9398, 0.8324], ["O", 0.0149, 0.5638, 0.5147], ["Zr", 0.4171, 0.7398, 0.6659], ["O", 0.2714, 0.0256, 0.9426], ["Zr", 0.9369, 0.2998, 0.8118], ["O", 0.7933, 0.4559, 0.9566], ["O", 0.2706, 0.9154, 0.8092], ["Ti", 0.1129, 0.6907, 0.6383], ["O", 0.8848, 0.2742, 0.6218], ["O", 0.3653, 0.8555, 0.4825], ["O", 0.7288, 0.4355, 0.6231]]}, "structure_after_r2scan": {"lattice_angstrom": [[11.361, 0.0, 0.0], [0.0, 11.361, 0.0], [0.0, 0.0, 30.786]], "sites_fractional": [["Ge", 0.0369, 0.0195, 0.4679], ["Ge", 0.2439, 0.2305, 0.459], ["Ge", 0.9836, 0.4954, 0.4606], ["Ge", 0.2695, 0.7545, 0.4532], ["Ge", 0.4727, 0.9603, 0.4691], ["Ge", 0.7771, 0.2794, 0.466], ["Ge", 0.5274, 0.5269, 0.4542], ["Ge", 0.741, 0.7249, 0.4563], ["Ge", 0.1332, 0.3816, 0.419], ["Ge", 0.3812, 0.1127, 0.4178], ["Ge", 0.1253, 0.8764, 0.4163], ["Ge", 0.3858, 0.6278, 0.4087], ["Ge", 0.6317, 0.3709, 0.4164], ["Ge", 0.8814, 0.1245, 0.4236], ["Ge", 0.6272, 0.8776, 0.4198], ["Ge", 0.8768, 0.6221, 0.4101], ["Ge", 0.0022, 0.2519, 0.3726], ["Ge", 0.2511, 0.9983, 0.3691], ["Ge", 0.002, 0.7532, 0.3685], ["Ge", 0.2518, 0.501, 0.3686], ["Ge", 0.5011, 0.2468, 0.3709], ["Ge", 0.7531, 0.0049, 0.3728], ["Ge", 0.5088, 0.7585, 0.3674], ["Ge", 0.749, 0.4956, 0.3673], ["Ge", 0.125, 0.125, 0.3229], ["Ge", 0.375, 0.375, 0.3229], ["Ge", 0.125, 0.625, 0.3229], ["Ge", 0.375, 0.875, 0.3229], ["Ge", 0.625, 0.125, 0.3229], ["Ge", 0.875, 0.375, 0.3229], ["Ge", 0.625, 0.625, 0.3229], ["Ge", 0.875, 0.875, 0.3229], ["Ge", 0.0, 0.0, 0.2768], ["Ge", 0.25, 0.25, 0.2768], ["Ge", 0.0, 0.5, 0.2768], ["Ge", 0.25, 0.75, 0.2768], ["Ge", 0.5, 0.0, 0.2768], ["Ge", 0.75, 0.25, 0.2768], ["Ge", 0.5, 0.5, 0.2768], ["Ge", 0.75, 0.75, 0.2768], ["Ge", 0.125, 0.375, 0.2306], ["Ge", 0.375, 0.125, 0.2306], ["Ge", 0.125, 0.875, 0.2306], ["Ge", 0.375, 0.625, 0.2306], ["Ge", 0.625, 0.375, 0.2306], ["Ge", 0.875, 0.125, 0.2306], ["Ge", 0.625, 0.875, 0.2306], ["Ge", 0.875, 0.625, 0.2306], ["Ge", 0.0, 0.25, 0.1845], ["Ge", 0.25, 0.0, 0.1845], ["Ge", 0.0, 0.75, 0.1845], ["Ge", 0.25, 0.5, 0.1845], ["Ge", 0.5, 0.25, 0.1845], ["Ge", 0.75, 0.0, 0.1845], ["Ge", 0.5, 0.75, 0.1845], ["Ge", 0.75, 0.5, 0.1845], ["Ge", 0.125, 0.125, 0.1384], ["Ge", 0.375, 0.375, 0.1384], ["Ge", 0.125, 0.625, 0.1384], ["Ge", 0.375, 0.875, 0.1384], ["Ge", 0.625, 0.125, 0.1384], ["Ge", 0.875, 0.375, 0.1384], ["Ge", 0.625, 0.625, 0.1384], ["Ge", 0.875, 0.875, 0.1384], ["Ge", 0.9981, 0.0019, 0.0894], ["Ge", 0.2457, 0.2541, 0.0914], ["Ge", 0.9974, 0.5007, 0.0919], ["Ge", 0.2471, 0.756, 0.0914], ["Ge", 0.4958, 0.9989, 0.0909], ["Ge", 0.7501, 0.2521, 0.0917], ["Ge", 0.497, 0.4979, 0.0926], ["Ge", 0.745, 0.7542, 0.0924], ["Ge", 0.1264, 0.3843, 0.0436], ["Ge", 0.3694, 0.1282, 0.0457], ["Ge", 0.122, 0.8754, 0.0409], ["Ge", 0.3698, 0.6237, 0.0486], ["Ge", 0.6234, 0.3759, 0.0459], ["Ge", 0.8671, 0.1267, 0.0426], ["Ge", 0.614, 0.8676, 0.0436], ["Ge", 0.8685, 0.6273, 0.0483], ["Ge", 0.0084, 0.2481, 0.0001], ["Ge", 0.2313, 0.0257, 0.9965], ["Ge", 0.0085, 0.7245, 0.0009], ["Ge", 0.2331, 0.5304, 0.9976], ["Ge", 0.5169, 0.2298, 0.0022], ["Ge", 0.7182, 0.0136, 0.0012], ["Ge", 0.5011, 0.7202, 0.9979], ["Ge", 0.723, 0.5269, 0.0027], ["Zr", 0.7975, 0.055, 0.9007], ["Zr", 0.6992, 0.2671, 0.5826], ["O", 0.6114, 0.6183, 0.9794], ["O", 0.2702, 0.4678, 0.5611], ["O", 0.7301, 0.2564, 0.5196], ["O", 0.78, 0.1941, 0.9408], ["Zr", 0.2949, 0.0803, 0.6392], ["Zr", 0.0191, 0.8494, 0.7169], ["O", 0.1843, 0.7989, 0.7413], ["Ti", 0.022, 0.5417, 0.8369], ["Ti", 0.4186, 0.3217, 0.8983], ["O", 0.2076, 0.0741, 0.8638], ["Zr", 0.1598, 0.5999, 0.5489], ["Ti", 0.8608, 0.9028, 0.636], ["O", 0.6326, 0.0639, 0.7045], ["O", 0.3226, 0.3935, 0.7793], ["O", 0.2929, 0.1159, 0.7032], ["O", 0.1393, 0.766, 0.5743], ["O", 0.0074, 0.6885, 0.8581], ["Zr", 0.1223, 0.1558, 0.9135], ["O", 0.8294, 0.8856, 0.8597], ["O", 0.9304, 0.1284, 0.7854], ["Zr", 0.2823, 0.9624, 0.742], ["Zr", 0.4504, 0.4685, 0.7425], ["Ti", 0.6173, 0.0612, 0.6418], ["O", 0.9115, 0.0124, 0.6908], ["O", 0.8243, 0.2256, 0.7018], ["O", 0.8598, 0.7889, 0.6827], ["Zr", 0.9853, 0.838, 0.8999], ["O", 0.4716, 0.022, 0.6199], ["Zr", 0.2611, 0.9134, 0.8813], ["Zr", 0.8019, 0.0898, 0.7417], ["O", 0.7296, 0.676, 0.7441], ["O", 0.7608, 0.9541, 0.9512], ["O", 0.0643, 0.2252, 0.8485], ["O", 0.5212, 0.3263, 0.5724], ["O", 0.121, 0.1409, 0.985], ["O", 0.9539, 0.7986, 0.7755], ["O", 0.7025, 0.9137, 0.6458], ["Zr", 0.6044, 0.5415, 0.8556], ["O", 0.45, 0.0019, 0.7766], ["Zr", 0.0844, 0.9386, 0.5817], ["O", 0.0006, 0.2875, 0.943], ["O", 0.9256, 0.0273, 0.6062], ["O", 0.4594, 0.783, 0.602], ["O", 0.459, 0.4791, 0.5023], ["Zr", 0.1438, 0.7678, 0.8063], ["Ti", 0.5852, 0.9578, 0.7475], ["O", 0.5704, 0.4935, 0.7929], ["O", 0.4781, 0.2432, 0.8512], ["O", 0.8589, 0.4625, 0.7055], ["O", 0.157, 0.4749, 0.8537], ["Ti", 0.7045, 0.775, 0.6985], ["O", 0.2499, 0.6706, 0.6431], ["O", 0.5077, 0.9753, 0.5253], ["O", 0.4761, 0.2891, 0.9515], ["Ti", 0.7599, 0.3618, 0.6774], ["O", 0.7534, 0.9075, 0.7475], ["O", 0.0326, 0.9626, 0.521], ["O", 0.6619, 0.103, 0.7857], ["O", 0.3307, 0.8952, 0.6809], ["O", 0.6149, 0.8673, 0.8083], ["O", 0.9267, 0.4218, 0.8637], ["O", 0.1463, 0.8383, 0.9222], ["O", 0.6316, 0.6753, 0.659], ["Zr", 0.7429, 0.5039, 0.7631], ["O", 0.0716, 0.9033, 0.8424], ["O", 0.5471, 0.8372, 0.7117], ["O", 0.4293, 0.4719, 0.8755], ["O", 0.4379, 0.9245, 0.8741], ["Zr", 0.0978, 0.064, 0.8091], ["O", 0.2214, 0.6596, 0.4942], ["O", 0.6711, 0.3855, 0.8782], ["O", 0.1754, 0.4455, 0.7049], ["Ti", 0.6168, 0.5767, 0.6138], ["O", 0.9821, 0.0363, 0.9079], ["O", 0.4669, 0.5252, 0.6228], ["O", 0.4187, 0.6178, 0.7148], ["O", 0.3429, 0.24, 0.6225], ["O", 0.6936, 0.0969, 0.5924], ["Zr", 0.2218, 0.2818, 0.7259], ["O", 0.5252, 0.6718, 0.8819], ["Zr", 0.83, 0.3434, 0.9144], ["Zr", 0.3635, 0.634, 0.903], ["Ti", 0.3906, 0.3806, 0.5392], ["Ti", 0.4295, 0.9183, 0.574], ["O", 0.2631, 0.2829, 0.8937], ["Zr", 0.6529, 0.2328, 0.8337], ["Zr", 0.9657, 0.1606, 0.6529], ["O", 0.2768, 0.9619, 0.5815], ["O", 0.3046, 0.5101, 0.9479], ["Zr", 0.0412, 0.5137, 0.7318], ["O", 0.0418, 0.6627, 0.6939], ["O", 0.4056, 0.7438, 0.9532], ["O", 0.0832, 0.3505, 0.7765], ["O", 0.7545, 0.3271, 0.7889], ["O", 0.1069, 0.5999, 0.7852], ["O", 0.7447, 0.6249, 0.8258], ["O", 0.1117, 0.6193, 0.982], ["Zr", 0.2195, 0.3259, 0.8275], ["O", 0.8291, 0.7525, 0.5021], ["O", 0.9291, 0.7647, 0.9549], ["Zr", 0.4709, 0.3478, 0.6402], ["O", 0.8977, 0.806, 0.5902], ["O", 0.8211, 0.2114, 0.8591], ["O", 0.022, 0.5922, 0.598], ["O", 0.1019, 0.9991, 0.7451], ["O", 0.6304, 0.6276, 0.4761], ["O", 0.6334, 0.4222, 0.7142], ["Zr", 0.8772, 0.6635, 0.5542], ["Zr", 0.7875, 0.7936, 0.806], ["O", 0.0615, 0.8592, 0.6481], ["O", 0.8803, 0.3911, 0.4788], ["O", 0.0797, 0.2344, 0.6908], ["O", 0.7223, 0.605, 0.5695], ["O", 0.9143, 0.4915, 0.7862], ["O", 0.3962, 0.3433, 0.7004], ["O", 0.2257, 0.1733, 0.7839], ["O", 0.1292, 0.1418, 0.4795], ["O", 0.5936, 0.1009, 0.988], ["O", 0.6085, 0.233, 0.6484], ["O", 0.1258, 0.0894, 0.6219], ["O", 0.2668, 0.7292, 0.858], ["O", 0.3237, 0.2679, 0.5064], ["O", 0.636, 0.0707, 0.8684], ["Ti", 0.5302, 0.9821, 0.8348], ["O", 0.0047, 0.5628, 0.5139], ["Zr", 0.4024, 0.7359, 0.6655], ["O", 0.2609, 0.0344, 0.9397], ["Zr", 0.9272, 0.3051, 0.8107], ["O", 0.7944, 0.4658, 0.9577], ["O", 0.2561, 0.9189, 0.8062], ["Ti", 0.0961, 0.6966, 0.6371], ["O", 0.8482, 0.2841, 0.6241], ["O", 0.3595, 0.8564, 0.4821], ["O", 0.6799, 0.4326, 0.6272]]}, "definitions": "The barrier for holes is the channel's valence edge less the insulator's, and that for electrons is the insulator's conduction edge less the channel's. By our own rule, the glass's valence edge passes over one filled level for every 20 anions, which in oxides usually puts it 0.2 to 0.7 eV under the highest, and with nitrogen can put it further. Its conduction edge passes over up to as many empty levels that are spread over fewer than ten atoms.", "run_times": ["r²SCAN and HSE06 on the channel's crystal in our DFT code (8 atoms): 44 s on 16 vCPUs (Intel Xeon).", "melt, quench and vibrations of the glass with PET-MAD, 6 runs (99 atoms): 1,515 to 1,631 s each on 4 vCPUs (AMD EPYC).", "r²SCAN relaxation of the glass in our DFT code, 6 runs (99 atoms): 95 to 451 s each on 16 vCPUs (AMD EPYC, Intel Xeon).", "levels of the glass in our DFT code, once with HSE06 and twice with dielectric-dependent PBE0, 6 runs (99 atoms): 178 to 382 s each on 16 vCPUs (AMD EPYC, Intel Xeon).", "melt and quench of the insulator on the channel with PET-MAD, 10 runs (224 atoms): 711 to 2,291 s each on 16 vCPUs (AMD EPYC, Intel Xeon).", "r²SCAN relaxation of the stack in our DFT code, 10 runs (224 atoms): 190 to 788 s each on 16 vCPUs (AMD EPYC, Intel Xeon)."]}